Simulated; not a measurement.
{"formula": "Ba3Er2Cu2PtO10", "space_group": "C2/m", "property": "magnetic ground state among collinear orders", "method": {"name": "r²SCAN+U (U = 3 eV on Cu)", "program": "our DFT code", "known_error": "It can choose the wrong order, or give one to a crystal that really has none, and on three antiferromagnets of divalent Cu in our tests, r²SCAN with a U made the strongest coupling 1.3 to 1.9 times the measured one. Its competing phases and elements may have used one too. Put on one zero, their energies agreed within 0.13 meV per atom in nine of ten, but about one magnetic run in fifty ended in another state."}, "notes": ["The moments are spins alone, and a site's is that within a sphere whose radius is about 0.4 of its atom's shortest bond.", "A label such as O2 counts that element's sites, in the structure's order.", "The values with spin–orbit coupling rest on a further run, with no atom moved and the spins started along c. All the others leave it out. That run, and the one without it on the same k-points, are VASP's in r²SCAN+U, since our DFT code can't add it with our PAW files that hold 4f electrons in the core. VASP's hold them there too.", "Er is calculated as trivalent, with its 4f electrons held in the core, so their moment and levels are left out. Its PAW file is pslibrary's, regenerated with an added f projector that was set by agreement with VASP.", "The ground state's band edges weren't searched for again with spin–orbit coupling, so its gap with that may be too wide. VASP's runs for spin–orbit coupling didn't start from the ground state's filling of the orbitals, and with a U they may have ended in others.", "In our tests on ten oxides and oxychlorides of divalent Cu, the gap in r²SCAN with a U missed measured ones by 0.4 eV on average, and was from 1.0 too narrow to 0.4 too wide.", "With spin–orbit coupling a gap in r²SCAN+U is usually too narrow, so it needn't be nearer the real one than the gap without.", "The ground state's values with spin–orbit coupling are our DFT code's without it, plus the changes that VASP finds in r²SCAN+U, since our DFT code can't add it with our PAW files that hold 4f electrons in the core.", "Where Cu is beyond divalent, the gap and the moments can be false: r²SCAN with a U gave both to LaCuO₃, whose films are paramagnetic metals (Wang et al., arXiv:2504.07369, 2025)."], "caution": "Some of these results are doubtful; see the notes after them.", "values": {"magnetic_order_without_4f_moments": "antiferromagnetic", "kind_of_order_is_decided_in_this_method": true, "net_moment_without_4f_moments_μB_per_formula_unit": 0.0, "site_moments_without_4f_moments_μB": {"Cu": [0.63, -0.63], "O2": [0.08, -0.08], "O3": [0.1, -0.1]}, "with_spin_orbit": {"sizes_of_spin_moments_without_4f_moments_μB": {"Cu": 0.67}}, "without_it_on_the_same_k_points": {"sizes_of_spin_moments_without_4f_moments_μB": {"Cu": 0.68}}, "list_of_orders": [{"order": "the ground state's order (spins opposed in all of the Cu–Cu pairs at 3.20 Å, all at 5.44 Å, none at 5.80 Å and all at 5.82 Å)", "energy_meV_per_magnetic_atom": -3.1}, {"order": "spins opposed in all of the Cu–Cu pairs at 3.20 Å, all at 5.44 Å, all at 5.80 Å and half at 5.82 Å", "energy_meV_per_magnetic_atom": -2.4}, {"order": "spins opposed in all of the Cu–Cu pairs at 3.20 Å, none at 5.44 Å, none at 5.80 Å and none at 5.82 Å", "energy_meV_per_magnetic_atom": -2.3}, {"order": "spins opposed in none of the Cu–Cu pairs at 3.20 Å, all at 5.44 Å, none at 5.80 Å and none at 5.82 Å", "energy_meV_per_magnetic_atom": -1.9}, {"order": "parallel spins", "energy_meV_per_magnetic_atom": 0}]}, "structure": {"cell": {"a": 12.441, "b": 5.803, "c": 7.352, "beta": 105.78}, "sites": [["Ba", "2a", 0, 0, 0], ["Ba", "4i", 0.1525, 0, 0.5391], ["Er", "4i", 0.3104, 0, 0.1255], ["Cu", "4i", 0.4094, 0, 0.7979], ["Pt", "2d", 0, 0.5, 0.5], ["O", "4i", 0.3329, 0, 0.4505], ["O", "8j", 0.0189, 0.2806, 0.7208], ["O", "8j", 0.1841, 0.271, 0.1261]], "relaxed_in": "r²SCAN+U (U = 3 eV on Cu)", "starting_structure": "a calculated one from the Materials Project"}, "ground_state": {"method": "r²SCAN+U", "program": "our DFT code", "energy_above_hull_meV_per_atom": 0}, "notes_on_the_results": {"notes": ["By their coarse meshes of k-points, the list's energies can be several meV off.", "Spins are opposed in all of the Cu–Cu pairs at 3.20 Å. The spins form alternating (001) layers, 2.9 to 4.2 Å apart.", "This is the lowest state found from 13 collinear starts. The list's distances and energies, per Cu, are from rougher runs with fewer k-points, on the structure relaxed from parallel spins. With the full k-points, and relaxed only where that promised a gain, this state lies 3.1 meV per Cu below parallel spins. Relaxing this order promised next to no gain, so its structure is the one to which the parallel start relaxed. The list leaves out further states, from −1.6 up.", "The electrons with a U may settle in several states, and this is the lowest that a search found in this cell."]}}